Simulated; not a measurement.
{"formula": "SrLaGaO4", "space_group": "I4mm", "property": "point defect", "of": {"defect": "Si on Ga's site"}, "method": {"name": "HSE06 supercell at one k-point, with the atoms held where r²SCAN left them after a search in PBEsol, and corrected for its size", "program": "VASP 6.6.1, with our DFT code for the band gap and the permittivities, and pydefect 0.10.1 for the correction"}, "notes": ["Charges from +1 to −1 were calculated, in a supercell of 63 atoms whose images lie 10.3 Å apart. There, at one mean-value k-point, away from Γ, VASP relaxed ten defect structures with PBEsol, and then, with r²SCAN, the best at each charge that the defect held. A relaxation stops, often at its first step in the second functional, once it is predicted to gain under 4 meV more in the first or 8 meV in the second, and that gain is counted. One that runs out of steps may have up to 50 meV left. The size correction (after Kumagai and Oba) uses a static permittivity of 21 to 29 by axis.", "Only the nearest neighbours are listed, so longer bonds may be left out.", "The remaining notes are on the crystal's structure and ground state.", "The gap in r²SCAN is typically 20 to 30% too narrow, by our tests."], "caution": "Some of these results are doubtful; see the notes after them.", "values": {"host_band_gap_eV": 4.79, "stable_charges": [1, 0], "further_charges_may_be_stable": true, "transition_levels": [{"charges": "+1/0", "above_valence_band_eV": 4.77, "below_conduction_band_eV": 0.01, "kind": "shallow donor"}]}, "structure": {"cell": {"a": 3.849, "c": 12.575}, "sites": [["Sr", "2a", 0, 0, 0], ["La", "2a", 0, 0, 0.2836], ["Ga", "2a", 0, 0, 0.6353], ["O", "2a", 0, 0, 0.4739], ["O", "2a", 0, 0, 0.8068], ["O", "4b", 0, 0.5, 0.147]], "relaxed_in": "r²SCAN", "starting_structure": "a calculated one from the Materials Project"}, "ground_state": {"method": "r²SCAN", "program": "our DFT code", "energy_above_hull_meV_per_atom": 0, "magnetic_order": "none"}, "notes_on_the_results": {"notes": ["VASP then ran HSE06 on two of the defect's structures and on the perfect cell, with the atoms held. Those are the states that were stable in r²SCAN or might become so, and the hybrid hasn't tested any other charge. The valence-band top is the perfect cell's highest level, moved by r²SCAN's step from its k-point to the true top, and the gap of 4.8 eV is HSE06's by our DFT code.", "As the Fermi level rises through the gap, the defect's charge goes from +1 to 0. (+1/0) is shallow: no deeper state of its electron was found, and a hydrogen-like model with a calculated band mass of 0.68 free-electron masses binds it by roughly 0.013 eV. No negative state was found to be stable in the gap.", "Counting from the valence-band top, the study from r²SCAN's energies, in the same gap, has (+1/0) shallow, about 0.013 eV from the conduction-band bottom by a hydrogen-like model.", "At a charge of +1, it has 6 O at 1.79 to 1.97 Å, where Ga had 6 O at 1.93 to 2.16 Å.", "In HSE06 some of the charge is in a band at a charge of 0, so that state is left out.", "Much of the conduction-band bottom lies on La, whose 4f levels r²SCAN misplaces, so the defect's levels are less sure than usual. At a charge of −1 the extra electrons spread widely from each of the search's usual starting structures that settled in PBEsol, whose conduction band lies too low. So four distorted starting structures were relaxed again at a k-point where that band lies 0.27 eV higher. None gave a settled structure with those electrons localised in the gap. A DX centre isn't ruled out.", "These further numbers aren't settled. A state at a charge of 0 isn't counted, since some of the charge is in a band. If it is counted, then by HSE06's own states, at +1 and 0, (+1/0) lies 0.31 eV inside the conduction band. The energy of so spread an electron depends on the cell. At its one k-point, the perfect crystal's lowest empty level lies 0.61 eV above the conduction-band bottom, and the electron gains up to 0.16 eV by exchange with itself.", "A shallow level's depth isn't the hybrid's own, since the model takes its mass and permittivity from the study in r²SCAN. HSE06 often makes so wide a gap too narrow, by a few tenths of an eV or, in the widest, by over 2 eV, so levels may lie further from one edge or both than is given, and one just inside the true gap may be missed."], "on_the_method": {"known_error": "Twenty donors' levels were 0.13 eV from measured ones on average, but the eight deeper than 0.1 eV were 0.3 off and the worst 1.2."}}, "run_times": {"this_property": ["Our DFT code, r²SCAN single point (7 atoms, 100 k-points): 5 s on 4 vCPUs (Intel Xeon).", "Our DFT code, HSE06 single point with band energies (7 atoms, 75 k-points, bands at 4 k-points): 23 s on 16 vCPUs (Intel Xeon).", "Our DFT code, r²SCAN single point with band energies (7 atoms, 243 k-points, bands at 4 k-points): 5 s on 4 vCPUs (Intel Xeon).", "Our DFT code, r²SCAN DFPT Γ-point phonons, permittivity and Born charges with their ground state (7 atoms, 100 k-points, further k-points of its own for the field's response): 29 s on 4 vCPUs (AMD EPYC).", "pydefect, finite-size charge corrections, 11 runs: 2 to 3 s each on 4 vCPUs, summing to 24 s.", "Its runs, timed or not, include those on the perfect crystal, and the semilocal search for the defect's structures."]}}